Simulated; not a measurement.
{"formula": "KEu(CO3)2", "space_group": "C2/c", "property": "band gap", "method": {"name": "HSE06, without phonons or spin–orbit coupling", "program": "dft", "known_error": "We have no test on trivalent europium, whose empty 4f level may set the gap, and in our tests on three chalcogenides of divalent europium, whose gaps start from 4f levels, HSE06 was 1 to 1.5 eV narrower than the measured gap."}, "notes": ["HSE06 with spin–orbit coupling isn't set up here for magnets.", "Spin–orbit coupling, which is left out, splits a partly filled f shell, and may change this gap markedly.", "Coordinates of k are in the reciprocal axes of the conventional cell.", "The remaining notes are on the crystal's structure and ground state.", "r²SCAN puts Eu's filled 4f levels too high, which narrows the gap of a compound of divalent Eu or closes it, and its volume can be 5% too small. It also binds trivalent Eu too weakly, by about 0.6 eV for each Eu atom beyond its usual error, in our test against measurement.", "r²SCAN can choose the wrong magnetic order, or give one to a crystal that really has none."], "caution": "The crystal's structure or ground state is in some doubt; see the notes after the results.", "structure": {"cell": {"a": 8.579, "b": 9.697, "c": 6.961, "beta": 111.19}, "sites": [["K", "4e", 0, 0.1301, 0.25], ["Eu", "4e", 0, 0.5981, 0.25], ["C", "8f", 0.2372, 0.3825, 0.2656], ["O", "8f", 0.0915, 0.3867, 0.1156], ["O", "8f", 0.1707, 0.223, 0.7079], ["O", "8f", 0.2234, 0.0131, 0.6141]], "relaxed_in": "r²SCAN", "starting_structure": "a calculated one from the Alexandria database"}, "values": {"band_gap_eV": 2.73, "gap_type": "direct", "valence_top_at": "zone-boundary point k = (0, 1, 0)", "conduction_bottom_at": "zone-boundary point k = (0, 1, 0)", "least_direct_gap_eV": 2.73, "band_gap_with_spin_orbit_eV": null}, "ground_state": {"method": "r²SCAN", "program": "dft", "energy_above_hull_meV_per_atom": 0, "band_gap_eV": 0.3, "magnetic_order": "ferromagnetic"}, "notes_on_the_results": {"notes": ["Both edges belong to the majority spin.", "The remaining notes are on the crystal's structure and ground state.", "Its Eu has a moment of about 6 μB, which marks it as trivalent, or nearly so. The real trivalent ion has no moment in its ground state, since its orbital moment, which is left out here, cancels its spin. r²SCAN also puts its one empty majority-spin 4f level at or just above the Fermi level, which closes any real gap or makes it far too narrow."]}, "run_times": {"this_property": ["HSE06 single point with band energies (20 atoms, 45 k-points, bands at 6 k-points, spin-polarised): 87 s on 16 vCPUs (Intel Xeon)."]}}